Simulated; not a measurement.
{"formula": "RbBeCl3", "space_group": "Cmc2_1", "property": "effective masses", "method": {"name": "r²SCAN+rVV10 without spin–orbit coupling or phonons, as the bare bands' conductivity masses, averaged over each edge's carriers at 300 K", "program": "The DFT code and BoltzTraP2 26.3.1", "known_error": "In our tests against HSE06 with spin–orbit coupling, r²SCAN's mean masses were 8% off for the electrons of 12 semiconductors and 13% off for the holes of nine, which were mostly too light."}, "notes": ["A carrier's mass is the harmonic mean over directions.", "The distance to the next band is the least at one k-point, among the states within 0.1 eV of the edge.", "Coordinates of k are in the reciprocal axes of the conventional cell.", "The remaining notes are on the crystal's structure and ground state.", "The gap of a halide in r²SCAN+rVV10 is typically 25 to 35% too narrow, by our tests."], "caution": "The crystal's structure or ground state is in some doubt; see the notes after the results.", "structure": {"cell": {"a": 6.861, "b": 12.786, "c": 5.731}, "sites": [["Rb", "4a", 0, 0.1321, 0], ["Be", "4a", 0, 0.4259, 0.0963], ["Cl", "4a", 0, 0.4238, 0.4668], ["Cl", "8b", 0.2471, 0.3573, 0.0033]], "relaxed_in": "r²SCAN+rVV10", "starting_structure": "a calculated one from the Alexandria database"}, "values": {"electron_mass_mₑ": 0.45, "electron_masses_by_direction_mₑ": {"along b": 0.39, "along a": 0.47, "along c": 0.51}, "electron_density_of_states_mass_mₑ": 0.45, "effective_density_of_conduction_states_at_300_K_per_cm3": 7.5e+18, "conduction_bottom_at": "Γ", "distance_to_the_next_conduction_band_eV": 0.71, "hole_mass_mₑ": 2.1, "hole_masses_by_direction_mₑ": {"along c": 1.4, "along a": 1.9, "along b": 6.1}, "hole_density_of_states_mass_mₑ": 3.8, "effective_density_of_valence_states_at_300_K_per_cm3": 1.9e+20, "valence_top_at": "near k = (0, 1, 0.43)", "distance_to_the_next_valence_band_eV": 0.0}, "ground_state": {"method": "r²SCAN+rVV10", "program": "dft", "energy_above_hull_meV_per_atom": 11, "magnetic_order": "none"}, "notes_on_the_results": {"notes": ["The remaining notes are on the crystal's structure and ground state.", "The crystal lies 11 meV per atom above another structure of this formula, one from OQMD in space group C2/m."]}, "run_times": {"this_property": ["r²SCAN+rVV10 single point with band energies, 2 runs (10 atoms, 48 k-points): 9 s (bands at 1 k-point) and 15 s (bands at 45 k-points) on 4 vCPUs (Intel Xeon).", "r²SCAN+rVV10 single point with band energies, 5 runs (10 atoms, 48 k-points): from 11 s (bands at 219 k-points) to 29 s (bands at 320 k-points) on 16 vCPUs (Intel Xeon), summing to 89 s.", "BoltzTraP2, band interpolation and Boltzmann transport (10 atoms, 7 bands, 525 irreducible k-points): 15 s on 4 vCPUs (Intel Xeon).", "Together these used 26 vCPU-minutes."]}}